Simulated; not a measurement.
{"formula": "HfTiNi4Al2", "space_group": "P-6m2", "property": "orbital make-up of the electronic states", "method": {"name": "r²SCAN, with Löwdin's projections of the states", "program": "our DFT code", "known_error": "In our tests on 61 crystals, our DFT code and VASP agreed within 0.05 eV on a centre and 1 point on a share nine times in ten, but another choice of orbitals often changes a share by 10 to 60% of itself, and typically moves a centre by 0.1 eV, or by 0.3 for an early metal's d and 0.7 for a metal's p."}, "notes": ["Our DFT code projects the states on free atoms' orbitals, made orthogonal by Löwdin's method, and our own script averages over energy, so counts and shares are approximate.", "A shell's centre is the mean energy of the middle 80% of its filled states, over all its element's atoms, and its marks are the means around their 10% and 90% points. Its count includes its share of the bonds, so a formally empty shell has one too.", "Energies are from the Fermi level, and states are counted down to −12 eV, or −17 for Hf 5d, Ti 3d and Al 3p. A shell may have gaps between its marks, so its centre is a mean and needn't be a level. Weight in a distant band can pull a mark far out, and the centre too.", "Densities of states are of both spins, and are converged to about 5%, except beside narrow peaks and in dips. Those at the Fermi level are averaged over about 0.1 eV, so beside a steep edge they take in its tail.", "The rest of the states lies in shells that aren't named, such as most elements' outer s, or in no orbital, as between the atoms. Most metals' empty p shells aren't projected on, so their neighbours' counts and shares take in part of that weight.", "These states are calculated without spin–orbit coupling, which would split Hf 5d."], "structure": {"cell": {"a": 4.022, "c": 7.78}, "sites": [["Hf", "1a", 0, 0, 0], ["Ti", "1d", "1/3", "2/3", 0.5], ["Ni", "2g", 0, 0, 0.3415], ["Ni", "2h", "1/3", "2/3", 0.1711], ["Al", "2i", "2/3", "1/3", 0.2646]], "relaxed_in": "r²SCAN", "starting_structure": "a calculated one from the Open Quantum Materials Database"}, "values": {"filled_shells": {"Hf 5d": {"electrons_per_atom": 3.1, "centre_eV": -2.52, "lower_mark_eV": -5.3, "upper_mark_eV": -0.4}, "Ti 3d": {"electrons_per_atom": 2.8, "centre_eV": -1.96, "lower_mark_eV": -4.5, "upper_mark_eV": -0.2}, "Ni 3d": {"electrons_per_atom": 8.8, "centre_eV": -2.16, "lower_mark_eV": -3.5, "upper_mark_eV": -1.0}, "Al 3p": {"electrons_per_atom": 2.6, "centre_eV": -3.12, "lower_mark_eV": -6.0, "upper_mark_eV": -0.3}}, "states_at_the_fermi_level_per_eV_per_atom": 0.65, "mean_states_per_eV_per_atom_in_ranges_from_the_fermi_level": {"−1.5 to 0 eV": 1.1, "−0.3 to 0 eV": 0.83, "0 to 0.3 eV": 0.44, "0 to 1.5 eV": 0.45}, "shares_at_the_fermi_level_percent": {"Ni 3d": 30, "Al 3p": 22, "Ti 3d": 22, "Hf 5d": 13, "the rest": 13}, "states_at_the_fermi_level_per_eV_per_atom_of_its_element": {"Hf 5d": 0.69, "Ti 3d": 1.12, "Ni 3d": 0.38, "Al 3p": 0.57}}, "ground_state": {"method": "r²SCAN", "program": "our DFT code", "energy_above_hull_meV_per_atom": 35, "magnetic_order": "none"}, "notes_on_the_results": {"notes": ["Within 1.5 eV of the Fermi level the density of states, per eV and atom and averaged over about 0.1 eV, is highest (1.91) at the lower end of that range. Within 1.5 eV of the Fermi level it is lowest (0.27) at +0.35 eV."]}, "run_times": {"this_property": ["Our DFT code, r²SCAN single point with density of states (8 atoms, 500 k-points, 3,249-point k-mesh for the density of states): 2.1 min on 4 vCPUs (Intel Xeon)."]}}